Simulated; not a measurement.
{"material": "amorphous Ge₃₇As₁₄Te₂₉Se₂₀", "family": "selector and phase-change alloys", "design": {"base": "Ge", "second": "Te", "second_percent": 29, "third": "As", "third_percent": 14, "fourth": "Se", "fourth_percent": 20}, "nominal_atomic_percent": {"As": 14.0, "Ge": 37.0, "Se": 20.0, "Te": 29.0}, "method": "One cell of this glass, which learned potentials quenched from the melt and DFT then relaxed. One cell's values scatter about the glass's. The melts were cooled under a load, which was chosen to bring six trial glasses near their measured densities. So fast a quench leaves more disorder than a real glass has, and the composition may really crystallise or unmix. VASP then calculated the cells in r²SCAN+rVV10 at one k-point, without spin. A cell counts as relaxed if no force is over 0.15 eV/Å. A learned potential proposes how the ions follow a strain or a field, and directions in which it slides are pinned. That can leave one cell's modulus a fifth too high. The moduli are Voigt's averages, an upper bound. Neighbours are counted within 0.4 Å of the sum of their covalent radii but not across four-membered rings, and their means are over the atoms. The mean bond length averages each kind of bond's median. The formation energy is from the elements' crystals and molecules, whose runs had their own cutoff and k-meshes, with no correction. The electrons' responses are plain r²SCAN's. The spectrum is of independent electrons on a finer mesh, with the empty bands raised by HSE06's shift. Tauc's line is fitted where α is 100,000 to 400,000 per cm. The index is at 1550 nm, from that spectrum alone. The index leaves out the defects' absorption, below the Tauc gap or under 0.25 eV in r²SCAN. A nearly gapless cell's index can be a fifth from the others'.", "check_against_measurements": {"summary": "Against measurements on chalcogenide films and glasses, this method's mean error, and its root-mean-square error in a change, were: density 3% low and 4% (32 cases, and 1 with no value); Young's modulus 14% low and 20% (32 cases); index 7% high and 11% (18 cases); dielectric constant κ 4% high and 24% (8 cases, and 2 with no value); Tauc gap 22% low and 29% (27 cases). Over amorphous materials of all sorts, they were 1% high and 2% for 50 bond lengths, and 1% high and 13% for 53 coordination numbers. Between like materials the Tauc gap did no better than predicting no change. There were too few cases to judge dielectric constant κ. No formation energy or thermal conductivity was compared.", "properties": {"density": {"bar": "met", "least_change_taken_as_resolved": "10%"}, "Young's modulus": {"bar": "missed, with an error in a change of 20%, against a bar of 13% and 44% for predicting no change", "least_change_taken_as_resolved": "22%"}, "refractive index": {"bar": "missed, with an error in a change of 11%, against a bar of 3.5% and 22% for predicting no change", "least_change_taken_as_resolved": "13%"}, "mean bond length": {"bar": "missed, with an error in a change of 2.7% among films, against a bar of 2% and 22% for predicting no change", "least_change_taken_as_resolved": "4%"}, "mean coordination number": {"bar": "missed, with an error in a change of 13% (15% among films), against a bar of 10% and 69% for predicting no change", "least_change_taken_as_resolved": "17%"}}, "failed": {"Tauc gap, between like materials": "an error in a change of 29%, against a bar of 9% and 24% for predicting no change"}}, "atoms_in_the_cell": {"As": 14, "Ge": 37, "Se": 20, "Te": 29}, "density_g_per_cm3": 5.025, "youngs_modulus_gpa": 28.352, "mean_coordination": 2.88, "mean_bond_length_angstrom": 2.55, "formation_energy_ev_per_atom": -0.015, "static_dielectric_constant": 23.17, "refractive_index": 4.098, "tauc_gap_ev": 0.629, "bulk_modulus_gpa": 19.385, "shear_modulus_gpa": 11.285, "electronic_dielectric_constant": 13.994, "hse06_gap_between_levels_at_gamma_ev": 0.654, "failures": [], "structure_from_the_learned_potential": {"cubic_cell_side_angstrom": 14.348, "positions_angstrom": {"As": [[9.576, 5.775, 7.494], [0.743, 6.699, 7.031], [2.153, 11.283, 11.045], [6.498, 5.892, 3.117], [13.967, 9.915, 2.512], [8.665, 0.359, 0.088], [1.274, 9.701, 4.329], [10.384, 9.038, 8.517], [2.115, 4.073, 5.929], [8.578, 13.392, 12.267], [10.732, 13.51, 0.799], [0.938, 11.454, 1.154], [10.694, 12.281, 12.979], [11.62, 5.673, 8.903]], "Ge": [[7.46, 13.002, 1.572], [11.779, 9.879, 6.653], [6.425, 4.8, 10.333], [8.377, 2.49, 2.179], [14.092, 2.371, 6.647], [11.35, 7.236, 11.912], [13.45, 4.822, 7.455], [6.177, 7.65, 4.865], [0.058, 8.539, 8.569], [9.753, 10.274, 13.965], [8.076, 6.524, 9.341], [13.932, 13.672, 13.106], [10.768, 2.36, 6.352], [4.179, 5.088, 5.062], [9.698, 4.612, 14.183], [4.319, 1.356, 10.357], [5.921, 3.043, 5.229], [14.115, 2.141, 10.616], [4.607, 12.787, 5.195], [2.571, 3.637, 8.312], [9.032, 11.907, 7.579], [1.349, 2.076, 12.692], [2.753, 1.942, 4.823], [7.326, 10.037, 7.273], [2.875, 6.201, 3.195], [3.106, 5.051, 11.927], [4.469, 12.96, 8.986], [12.204, 7.921, 9.669], [6.725, 9.004, 1.11], [6.688, 11.763, 12.697], [11.856, 3.651, 10.654], [0.868, 12.968, 4.972], [7.579, 0.905, 5.552], [7.374, 3.09, 12.009], [2.984, 8.645, 2.936], [2.022, 5.531, 14.088], [0.054, 7.607, 4.874]], "Se": [[9.078, 6.405, 11.561], [1.393, 1.579, 8.805], [10.632, 11.808, 5.807], [5.168, 9.449, 3.56], [1.9, 14.198, 13.339], [4.982, 3.346, 8.863], [6.869, 8.641, 9.18], [13.727, 11.354, 13.655], [7.856, 4.268, 4.222], [5.067, 6.327, 11.587], [6.481, 0.993, 11.35], [12.254, 1.005, 7.571], [10.569, 3.394, 1.78], [13.904, 10.604, 7.476], [3.918, 5.691, 1.101], [9.819, 1.055, 4.589], [3.679, 2.765, 12.434], [2.052, 12.585, 9.072], [8.172, 8.822, 5.422], [0.472, 5.894, 3.208]], "Te": [[7.083, 12.904, 4.267], [8.767, 10.672, 2.028], [13.254, 12.348, 3.18], [5.22, 12.378, 0.406], [4.569, 7.027, 6.78], [4.752, 10.867, 7.035], [7.733, 9.354, 12.647], [4.848, 10.884, 10.966], [0.727, 3.407, 0.527], [12.72, 5.196, 12.731], [1.4, 5.259, 9.98], [0.436, 1.137, 4.012], [2.827, 9.365, 0.322], [13.109, 14.028, 10.679], [0.669, 7.729, 13.887], [4.015, 0.483, 6.689], [12.548, 0.981, 0.282], [6.918, 3.952, 0.087], [9.87, 2.395, 12.358], [8.902, 3.261, 7.986], [2.179, 8.814, 10.066], [11.432, 8.369, 14.289], [10.285, 11.319, 9.767], [12.105, 4.253, 5.181], [4.607, 2.167, 3.03], [8.511, 7.102, 1.914], [7.904, 14.182, 7.994], [2.971, 12.605, 3.238], [11.827, 8.107, 4.735]]}}, "structure_relaxed_by_dft": {"cubic_cell_side_angstrom": 14.389, "positions_angstrom": {"As": [[9.739, 5.874, 7.576], [0.781, 6.734, 7.061], [2.33, 11.214, 11.119], [6.599, 5.872, 3.022], [13.966, 9.93, 2.575], [8.634, 0.546, 14.044], [1.26, 9.779, 4.375], [10.492, 9.046, 8.572], [2.038, 4.031, 5.905], [8.621, 13.317, 12.128], [10.564, 13.704, 0.694], [0.891, 11.422, 1.13], [10.698, 12.293, 13.039], [11.771, 5.745, 8.99]], "Ge": [[7.541, 13.144, 1.701], [11.842, 9.968, 6.715], [6.584, 4.755, 10.123], [8.461, 2.482, 2.476], [14.044, 2.333, 6.691], [11.453, 7.308, 12.053], [13.502, 4.859, 7.434], [6.213, 7.61, 4.821], [0.144, 8.613, 8.594], [9.802, 10.294, 14.127], [8.186, 6.635, 9.414], [13.916, 13.711, 13.177], [10.723, 2.431, 6.338], [4.109, 5.074, 5.055], [9.524, 4.699, 14.383], [4.351, 1.274, 10.392], [5.792, 3.105, 5.285], [14.08, 2.199, 10.674], [4.55, 12.724, 5.151], [2.482, 3.506, 8.279], [9.004, 11.961, 7.608], [1.348, 2.073, 12.699], [2.709, 1.915, 4.763], [7.335, 10.076, 7.233], [2.824, 6.256, 3.196], [3.239, 5.02, 11.874], [4.512, 12.961, 8.994], [12.351, 8.024, 9.794], [6.839, 8.967, 1.131], [6.727, 11.804, 12.805], [11.895, 3.761, 10.731], [0.829, 13.065, 4.833], [7.444, 0.848, 5.561], [7.463, 3.238, 12.01], [2.977, 8.695, 2.975], [2.124, 5.527, 14.023], [0.063, 7.674, 4.929]], "Se": [[9.202, 6.48, 11.614], [1.148, 1.524, 8.766], [10.664, 11.891, 5.87], [5.177, 9.474, 3.586], [1.844, 14.227, 13.405], [4.809, 3.225, 8.869], [6.855, 8.684, 9.118], [13.705, 11.375, 13.674], [7.832, 4.302, 4.367], [5.22, 6.249, 11.508], [6.589, 1.09, 11.303], [12.157, 1.041, 7.603], [10.574, 3.455, 1.873], [13.991, 10.682, 7.492], [3.944, 5.776, 1.104], [9.748, 1.085, 4.576], [3.696, 2.7, 12.445], [2.091, 12.64, 9.253], [8.202, 8.788, 5.423], [0.398, 6.045, 3.161]], "Te": [[7.088, 12.773, 4.422], [8.797, 10.691, 2.134], [13.218, 12.394, 3.085], [5.276, 12.298, 0.501], [4.715, 6.912, 6.815], [4.728, 10.857, 7.044], [7.774, 9.37, 12.767], [5.033, 10.872, 10.942], [0.827, 3.424, 0.519], [12.862, 5.245, 12.794], [1.363, 5.087, 10.042], [0.411, 1.172, 3.833], [2.782, 9.379, 0.344], [13.027, 14.114, 10.79], [0.699, 7.688, 13.767], [3.867, 0.355, 6.636], [12.599, 0.965, 0.369], [6.898, 3.86, 0.156], [9.94, 2.367, 12.48], [8.918, 3.394, 8.024], [2.385, 8.822, 9.94], [11.537, 8.412, 0.079], [10.244, 11.339, 9.808], [12.041, 4.373, 5.191], [4.603, 2.136, 3.017], [8.701, 7.027, 1.928], [7.889, 14.24, 8.06], [2.982, 12.588, 3.122], [11.877, 8.193, 4.791]]}}, "run_times": ["melt and quench on a learned NEP in LAMMPS, and an anneal on PET-MAD-S 1.6, 6 runs (100 atoms): 1,151 to 1,522 s each on 4 vCPUs (AMD EPYC).", "r²SCAN+rVV10 relaxation in VASP, 6 runs (100 atoms): 358 to 1,002 s each on 16 vCPUs (AMD EPYC, Intel Xeon).", "r²SCAN response to a field in VASP, 4 runs (100 atoms): 1,507 to 4,829 s each on 16 vCPUs (AMD EPYC, Intel Xeon).", "r²SCAN+rVV10 force constants in VASP, 4 runs (100 atoms): 490 to 792 s each on 16 vCPUs (AMD EPYC).", "r²SCAN+rVV10 elastic constants in VASP, 6 runs (100 atoms): 626 to 1,110 s each on 16 vCPUs (AMD EPYC, Intel Xeon).", "HSE06 levels in VASP, 4 runs (100 atoms): 219 to 263 s each on 16 vCPUs (AMD EPYC).", "r²SCAN optical spectrum in VASP, 4 runs (100 atoms): 426 to 732 s each on 16 vCPUs (AMD EPYC)."]}